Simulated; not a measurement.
{"material": "LaH₂ on ZnO(10-10)", "family": "contacts to zinc oxide and gallium oxide", "design": {"semiconductor": "ZnO", "face": "(10-10)", "contact": "LaH2"}, "name": "LaH₂ on ZnO(10-10)", "semiconductor": "ZnO", "semiconductor_face": "(10-10)", "contact": "LaH2", "contact_structure": "relaxed from COD 1538926", "contact_space_group": "Fm-3m", "spin": "none, so any magnetic order is left out", "terminating_element": null, "segregated_element": null, "method": "Periodic cells of alternating semiconductor and contact, each with two interfaces and its own orientation of the contact, which takes the strain. The learned potential PET-MAD chose each cell's endings and arrangement. Our DFT code then relaxed all but the semiconductor's middle in r²SCAN (PAW, 480 eV). A barrier joins r²SCAN's Fermi level to the bulk's HSE06 band edges through the electrostatic potential in that middle, with spin–orbit coupling in the valence edge. It and the interface energy are means of the cell's two interfaces. The interface energy is against the bulk semiconductor and the strained contact, whose strain energy is the learned potential's, at the chemical potentials given, which are in the middle of any range that is left free, and against the pure element for any added atoms. That with no reservoir has each cell at the potentials that favour it least, of those that the two crystals allow. A relaxation has settled once its forces are under 0.12 eV/Å and the next step promises under 0.03 eV, or once they are under 0.35 eV/Å and two steps have gained under 0.03 eV.", "check_against_measurements": {"summary": "This method failed its comparison with measurements on such contacts. Against published electron barriers of 28 contacts on ZnO and β-Ga₂O₃, it was 0.57 eV off (root mean square), and 0.28 eV too low on average. The difference between two contacts was 0.75 eV off, which is worse than the 0.25 eV of predicting none, as it makes barriers vary with the metal far more than measured ones do. Compounds and interface energies are unchecked. That comparison came before the search was made to favour stoichiometric faces, and a rerun of most of its cases was still worse than predicting none. The calculated gaps of ZnO and β-Ga₂O₃ are only 2.50 and 4.19 eV, against a measured 3.35 (as quoted in Allen's thesis, University of Canterbury, 2008) and 4.88 (as quoted by Mock et al., Physical Review B 96, 245205, 2017), so hole barriers are probably too low. So these values are this method's, and aren't known to be a real contact's.", "properties": {}}, "notes": ["every interface is clean and at 0 K; the search lets the outer 3 to 4 Å of each crystal mix, which for a reactive metal can take up most or all of the contact, as that may be only 11 Å thick", "the search is short and can miss the lowest arrangement, and the barriers have no image lowering or band bending", "the k-mesh is shifted to leave out the zone's centre, so states at a band's very edge aren't sampled; a negative barrier means that the Fermi level lies in the band, and its size is rough", "VASP supplied the band edges' small steps from the k-mesh to the true extrema, and the spin–orbit shift", "in choosing the cells, any more or less O than a stoichiometric face has was priced at whichever end of the semiconductor's range of chemical potentials favours it least"], "caution": "Some of these results are doubtful; see the notes after them.", "electron_barrier_eV": -0.38, "hole_barrier_eV": 2.88, "hse06_band_gap_eV": 2.5, "interface_energy_J_per_m2": -2.49, "interface_energy_with_no_reservoir_J_per_m2": -1.23, "values_are": "means over the cells", "cells_without_a_result": 0, "barrier_standard_error_eV": 0.27, "barrier_standard_error_is": "from the difference between a cell's two interfaces", "chemical_potentials_against_the_elements_eV": {"Zn": -1.64, "O": -1.64, "La": -1.11, "H": -0.56}, "cells": [{"contact_face": "(111)", "contact_strains_percent": [4.3, -6.7], "area_angstrom2": 67.7, "formula": "H45La25O68Zn62", "electron_barrier_eV": -0.38, "hole_barrier_eV": 2.87, "interface_energy_J_per_m2": -2.69, "rough_electron_barriers_at_the_semiconductors_upper_and_lower_faces_from_the_field_in_its_middle_eV": [-0.29, -0.46], "k_mesh": [4, 4, 1], "largest_force_eV_per_angstrom": 0.179, "relaxation_settled": true, "thickest_mixed_layer_angstrom": 2.7, "contact_atoms": 70, "contact_atoms_over_3.6_angstrom_from_the_semiconductors": 36, "structure_from_the_learned_potential": {"lattice_angstrom": [[-6.478, 0.0, 0.0], [-3.239, -10.451, 0.0], [2.541, 3.401, 38.172]], "species": ["H", "H", "H", "H", "H", "H", "H", "H", "H", "H", "H", "H", "H", "H", "La", "La", "O", "O", "La", "La", "La", "O", "H", "O", "O", "O", "O", "Zn", "O", "Zn", "Zn", "Zn", "Zn", "Zn", "Zn", "O", "O", "Zn", "Zn", "O", "O", "O", "O", "O", "O", "Zn", "Zn", "Zn", "Zn", "Zn", "O", "Zn", "O", "Zn", "O", "Zn", "O", "Zn", "O", "Zn", "O", "Zn", "O", "Zn", "O", "Zn", "O", "Zn", "O", "Zn", "O", "Zn", "O", "Zn", "O", "Zn", "O", "Zn", "O", "Zn", "O", "Zn", "O", "Zn", "O", "Zn", "O", "Zn", "O", "Zn", "O", "Zn", "O", "Zn", "O", "Zn", "O", "Zn", "O", "Zn", "O", "Zn", "O", "Zn", "O", "Zn", "O", "Zn", "O", "Zn", "O", "Zn", "O", "Zn", "Zn", "Zn", "Zn", "O", "O", "O", "O", "O", "Zn", "Zn", "Zn", "O", "O", "Zn", "O", "Zn", "O", "Zn", "Zn", "O", "O", "O", "Zn", "Zn", "Zn", "Zn", "O", "Zn", "O", "Zn", "O", "O", "La", "H", "La", "La", "La", "La", "O", "O", "O", "O", "H", "H", "H", "H", "H", "H", "La", "La", "La", "La", "La", "H", "H", "H", "H", "H", "H", "H", "H", "H", "H", "H", "La", "La", "La", "La", "La", "H", "H", "H", "H", "H", "H", "H", "H", "H", "H", "H", "H", "La", "La", "La", "La", "La"], "cartesian_positions_angstrom": [[-9.082, -4.888, -19.661], [-5.905, -6.835, -19.72], [-4.532, -0.613, -19.619], [-5.061, -0.721, -14.496], [-4.981, -4.667, -14.697], [-1.689, -2.683, -14.607], [-4.932, -9.17, -14.461], [-3.39, -6.948, -14.213], [-7.393, -5.483, -14.163], [-7.453, -8.125, -14.142], [-5.832, -6.989, -12.748], [-3.083, -4.771, -12.736], [-3.0, -0.742, -12.68], [-9.106, -9.001, -12.481], [-8.178, -6.768, -12.368], [-1.483, -2.81, -12.218], [-0.388, -0.969, -11.931], [-7.125, -4.802, -11.524], [-4.779, -9.498, -11.372], [-4.907, -5.17, -10.986], [-4.862, -0.58, -10.847], [-5.092, -2.813, -10.292], [-2.516, -1.812, -10.358], [-4.719, -7.37, -10.268], [-7.978, -7.093, -10.081], [-6.425, -9.8, -9.616], [-3.181, -9.82, -9.566], [-7.769, -5.157, -9.561], [-3.196, -4.75, -9.329], [-3.226, -2.81, -9.289], [-3.091, -7.867, -9.203], [-6.391, -7.882, -9.199], [-6.396, -3.258, -8.904], [-3.214, -0.002, -7.64], [-6.479, 0.0, -7.624], [-3.272, -2.006, -7.542], [-6.497, -1.98, -7.507], [-6.477, -5.282, -7.434], [-3.263, -5.282, -7.356], [-3.211, -7.251, -7.396], [-6.434, -7.257, -7.385], [-8.08, -9.878, -6.658], [-4.85, -9.881, -6.643], [-4.884, -4.58, -6.529], [-1.639, -4.602, -6.494], [-1.653, -2.617, -6.519], [-4.862, -2.586, -6.496], [-8.067, -7.91, -6.473], [-4.819, -7.917, -6.465], [-1.62, -5.234, -4.622], [-8.095, -7.214, -4.663], [-4.859, -5.224, -4.628], [-4.854, -7.201, -4.662], [-8.096, -10.424, -4.695], [-4.858, -1.958, -4.676], [-4.859, -10.44, -4.686], [-1.624, -1.968, -4.691], [-3.239, -7.831, -3.74], [-3.239, -9.811, -3.74], [-6.478, -7.831, -3.74], [-6.478, -9.811, -3.74], [-6.478, -2.605, -3.74], [-6.478, -4.585, -3.74], [-3.239, -2.605, -3.74], [-3.239, -4.585, -3.74], [-6.478, -5.218, -1.87], [-6.478, -7.198, -1.87], [-3.239, -5.218, -1.87], [-3.239, -7.198, -1.87], [-6.478, -10.444, -1.87], [-3.239, -1.973, -1.87], [-3.239, -10.444, -1.87], [-6.478, -1.973, -1.87], [-8.097, -7.831, -0.935], [-8.097, -9.811, -0.935], [-4.858, -7.831, -0.935], [-4.858, -9.811, -0.935], [-4.858, -2.605, -0.935], [-4.858, -4.585, -0.935], [-1.619, -2.605, -0.935], [-1.619, -4.585, -0.935], [-4.858, -5.218, 0.935], [-4.858, -7.198, 0.935], [-1.619, -5.218, 0.935], [-8.097, -7.198, 0.935], [-4.858, -10.444, 0.935], [-1.619, -1.973, 0.935], [-8.097, -10.444, 0.935], [-4.858, -1.973, 0.935], [-6.478, -7.831, 1.87], [-6.478, -9.811, 1.87], [-3.239, -7.831, 1.87], [-3.239, -9.811, 1.87], [-3.239, -2.605, 1.87], [-3.239, -4.585, 1.87], [-6.478, -2.605, 1.87], [-6.478, -4.585, 1.87], [-3.239, -5.218, 3.74], [-3.239, -7.198, 3.74], [-6.478, -5.218, 3.74], [-6.478, -7.198, 3.74], [-3.239, -10.444, 3.74], [-6.478, -1.973, 3.74], [-6.478, -10.444, 3.74], [-3.239, -1.973, 3.74], [-4.854, -7.837, 4.647], [-4.861, -9.816, 4.689], [-8.1, -7.84, 4.653], [-8.1, -9.817, 4.7], [-1.62, -2.602, 4.642], [-1.628, -4.583, 4.668], [-4.852, -2.616, 4.64], [-4.856, -4.596, 4.686], [-1.712, -5.23, 6.494], [-1.633, -0.009, 6.53], [-4.848, -5.245, 6.538], [-4.895, -0.001, 6.555], [-4.795, -1.976, 6.521], [-1.591, -1.987, 6.525], [-4.85, -7.228, 6.546], [-8.113, -7.216, 6.556], [-6.507, -4.63, 7.38], [-6.421, -2.649, 7.355], [-6.471, -7.861, 7.4], [-3.201, -2.64, 7.444], [-3.279, -9.805, 7.52], [-6.498, -9.838, 7.523], [-3.248, -7.813, 7.498], [-3.283, -4.62, 7.565], [-7.03, -5.272, 9.129], [-6.316, -2.053, 9.23], [-0.044, -0.054, 9.361], [-3.182, -0.102, 9.33], [-2.962, -2.079, 9.353], [-6.48, -7.126, 9.317], [-3.204, -7.076, 9.415], [-3.062, -5.05, 9.537], [-1.323, -3.103, 9.939], [-4.838, -7.83, 10.158], [-8.045, -8.105, 10.043], [-4.948, -9.808, 10.355], [-4.682, -2.229, 10.351], [-4.287, -4.24, 10.978], [-8.18, -10.166, 11.267], [-7.214, -3.15, 11.909], [-4.934, -7.426, 12.194], [-6.056, -5.225, 12.36], [-9.648, -9.887, 12.189], [-5.682, -9.622, 12.713], [-2.864, -3.403, 12.81], [-6.145, -1.581, 13.206], [-2.676, -7.58, 12.959], [-8.298, -5.424, 13.373], [-1.895, -1.269, 13.681], [-5.125, -3.651, 13.784], [-7.532, -7.954, 14.674], [-3.817, -9.115, 14.476], [-3.908, -6.476, 14.716], [-4.259, -1.319, 14.889], [-2.896, -3.591, 15.308], [-6.324, -1.444, 15.582], [-3.016, -7.733, 16.582], [-8.321, -9.689, 16.13], [-2.123, -1.347, 16.084], [-5.258, -7.79, 16.088], [-1.954, -5.822, 15.874], [-5.136, -3.534, 16.1], [-6.03, -9.814, 15.226], [-4.079, -9.861, 16.915], [-7.359, -7.566, 17.213], [-4.189, -5.614, 17.011], [-7.459, -3.643, 16.888], [-4.318, -1.485, 17.104], [-5.514, -3.64, 18.476], [-2.231, -1.538, 18.522], [-8.606, -9.671, 18.595], [-6.144, -5.635, 15.509], [-2.045, -5.68, 18.556], [-4.278, -5.504, 19.462], [-7.661, -3.457, 19.398], [-4.427, -1.561, 19.45], [-4.388, -9.932, 19.33], [-7.515, -7.656, 19.556], [-6.656, -1.459, 20.477], [-6.775, -9.831, 20.258], [-3.298, -7.694, 20.31], [-6.569, -5.525, 20.336], [-3.397, -3.513, 20.548], [-6.119, -9.908, 17.528], [-5.655, -7.785, 21.304], [-4.371, -5.514, 21.89], [-7.582, -3.531, 21.785], [-4.422, -1.432, 21.856], [-4.375, -9.845, 21.832], [-7.826, -7.665, 22.005], [-3.582, -7.693, 22.746], [-6.64, -5.663, 22.814], [-3.262, -3.508, 22.955], [-6.681, -1.422, 22.78], [-6.65, -9.718, 22.561]]}, "structure_relaxed_in_r2scan": {"lattice_angstrom": [[-6.478, 0.0, 0.0], [-3.239, -10.451, 0.0], [2.424, 3.497, 37.958]], "species": ["H", "H", "H", "H", "H", "H", "H", "H", "H", "H", "H", "H", "H", "H", "La", "La", "O", "O", "La", "La", "La", "O", "H", "O", "O", "O", "O", "Zn", "O", "Zn", "Zn", "Zn", "Zn", "Zn", "Zn", "O", "O", "Zn", "Zn", "O", "O", "O", "O", "O", "O", "Zn", "Zn", "Zn", "Zn", "Zn", "O", "Zn", "O", "Zn", "O", "Zn", "O", "Zn", "O", "Zn", "O", "Zn", "O", "Zn", "O", "Zn", "O", "Zn", "O", "Zn", "O", "Zn", "O", "Zn", "O", "Zn", "O", "Zn", "O", "Zn", "O", "Zn", "O", "Zn", "O", "Zn", "O", "Zn", "O", "Zn", "O", "Zn", "O", "Zn", "O", "Zn", "O", "Zn", "O", "Zn", "O", "Zn", "O", "Zn", "O", "Zn", "O", "Zn", "O", "Zn", "O", "Zn", "O", "Zn", "Zn", "Zn", "Zn", "O", "O", "O", "O", "O", "Zn", "Zn", "Zn", "O", "O", "Zn", "O", "Zn", "O", "Zn", "Zn", "O", "O", "O", "Zn", "Zn", "Zn", "Zn", "O", "Zn", "O", "Zn", "O", "O", "La", "H", "La", "La", "La", "La", "O", "O", "O", "O", "H", "H", "H", "H", "H", "H", "La", "La", "La", "La", "La", "H", "H", "H", "H", "H", "H", "H", "H", "H", "H", "H", "La", "La", "La", "La", "La", "H", "H", "H", "H", "H", "H", "H", "H", "H", "H", "H", "H", "La", "La", "La", "La", "La"], "cartesian_positions_angstrom": [[-9.036, -4.985, -19.91], [-5.723, -7.051, -20.017], [-4.46, -0.674, -19.441], [-5.014, -0.764, -14.436], [-4.883, -4.873, -14.646], [-1.746, -2.69, -14.63], [-4.932, -9.249, -14.204], [-3.567, -7.049, -13.877], [-7.181, -4.572, -13.914], [-8.018, -7.013, -14.705], [-5.903, -7.103, -12.749], [-3.0, -4.796, -12.696], [-2.98, -0.727, -12.628], [-8.911, -9.015, -12.478], [-8.126, -6.717, -12.304], [-1.441, -2.846, -12.32], [-0.385, -0.941, -12.027], [-7.094, -4.804, -11.368], [-4.77, -9.473, -11.484], [-4.819, -5.124, -11.115], [-4.859, -0.584, -10.954], [-5.069, -2.806, -10.221], [-2.362, -1.944, -10.314], [-4.708, -7.308, -10.293], [-7.969, -7.12, -10.042], [-6.406, -9.808, -9.643], [-3.164, -9.819, -9.596], [-7.737, -5.191, -9.516], [-3.17, -4.76, -9.342], [-3.226, -2.818, -9.287], [-3.11, -7.88, -9.23], [-6.345, -7.895, -9.234], [-6.322, -3.302, -8.854], [-3.201, -0.002, -7.704], [-6.475, -0.001, -7.689], [-3.266, -2.003, -7.537], [-6.493, -1.979, -7.49], [-6.517, -5.28, -7.371], [-3.283, -5.283, -7.388], [-3.214, -7.251, -7.408], [-6.428, -7.247, -7.405], [-8.071, -9.891, -6.679], [-4.844, -9.888, -6.664], [-4.892, -4.569, -6.531], [-1.682, -4.594, -6.467], [-1.651, -2.604, -6.516], [-4.85, -2.56, -6.489], [-8.066, -7.923, -6.501], [-4.818, -7.924, -6.478], [-1.623, -5.245, -4.615], [-8.093, -7.223, -4.681], [-4.857, -5.223, -4.638], [-4.855, -7.201, -4.672], [-8.095, -10.416, -4.715], [-4.858, -1.949, -4.664], [-4.858, -10.436, -4.705], [-1.622, -1.962, -4.683], [-3.239, -7.831, -3.74], [-3.239, -9.811, -3.74], [-6.478, -7.831, -3.74], [-6.478, -9.811, -3.74], [-6.478, -2.605, -3.74], [-6.478, -4.585, -3.74], [-3.239, -2.605, -3.74], [-3.239, -4.585, -3.74], [-6.478, -5.218, -1.87], [-6.478, -7.198, -1.87], [-3.239, -5.218, -1.87], [-3.239, -7.198, -1.87], [-6.478, -10.444, -1.87], [-3.239, -1.973, -1.87], [-3.239, -10.444, -1.87], [-6.478, -1.973, -1.87], [-8.097, -7.831, -0.935], [-8.097, -9.811, -0.935], [-4.858, -7.831, -0.935], [-4.858, -9.811, -0.935], [-4.858, -2.605, -0.935], [-4.858, -4.585, -0.935], [-1.619, -2.605, -0.935], [-1.619, -4.585, -0.935], [-4.858, -5.218, 0.935], [-4.858, -7.198, 0.935], [-1.619, -5.218, 0.935], [-8.097, -7.198, 0.935], [-4.858, -10.444, 0.935], [-1.619, -1.973, 0.935], [-8.097, -10.444, 0.935], [-4.858, -1.973, 0.935], [-6.478, -7.831, 1.87], [-6.478, -9.811, 1.87], [-3.239, -7.831, 1.87], [-3.239, -9.811, 1.87], [-3.239, -2.605, 1.87], [-3.239, -4.585, 1.87], [-6.478, -2.605, 1.87], [-6.478, -4.585, 1.87], [-3.239, -5.218, 3.74], [-3.239, -7.198, 3.74], [-6.478, -5.218, 3.74], [-6.478, -7.198, 3.74], [-3.239, -10.444, 3.74], [-6.478, -1.973, 3.74], [-6.478, -10.444, 3.74], [-3.239, -1.973, 3.74], [-4.853, -7.84, 4.653], [-4.861, -9.817, 4.686], [-8.101, -7.839, 4.663], [-8.1, -9.816, 4.697], [-1.62, -2.604, 4.643], [-1.629, -4.588, 4.674], [-4.853, -2.616, 4.647], [-4.855, -4.598, 4.694], [-1.691, -5.231, 6.506], [-1.617, -0.011, 6.541], [-4.842, -5.25, 6.555], [-4.887, 0.0, 6.561], [-4.786, -1.98, 6.522], [-1.577, -1.988, 6.516], [-4.828, -7.229, 6.549], [-8.107, -7.215, 6.565], [-6.496, -4.636, 7.403], [-6.414, -2.649, 7.374], [-6.453, -7.869, 7.401], [-3.185, -2.64, 7.447], [-3.266, -9.801, 7.521], [-6.487, -9.843, 7.508], [-3.237, -7.812, 7.532], [-3.271, -4.624, 7.576], [-7.071, -5.289, 9.145], [-6.313, -2.031, 9.234], [-0.027, -0.036, 9.383], [-3.229, -0.094, 9.344], [-2.922, -2.076, 9.331], [-6.467, -7.135, 9.289], [-3.183, -7.076, 9.451], [-3.111, -5.036, 9.555], [-1.3, -3.08, 9.979], [-4.84, -7.804, 10.201], [-8.018, -8.162, 9.988], [-4.948, -9.784, 10.292], [-4.658, -2.243, 10.313], [-4.26, -4.188, 10.977], [-8.133, -10.159, 11.292], [-7.2, -3.135, 11.901], [-4.94, -7.42, 12.216], [-6.044, -5.213, 12.456], [-9.603, -9.931, 12.096], [-5.559, -9.693, 12.678], [-2.848, -3.368, 12.886], [-6.1, -1.591, 13.264], [-2.642, -7.536, 13.006], [-8.288, -5.396, 13.343], [-1.839, -1.305, 13.743], [-5.121, -3.655, 13.824], [-7.694, -7.849, 14.814], [-3.75, -9.168, 14.44], [-3.894, -6.468, 14.735], [-4.255, -1.327, 14.916], [-2.866, -3.559, 15.324], [-6.333, -1.432, 15.588], [-3.086, -7.703, 16.88], [-8.38, -9.662, 16.181], [-2.115, -1.323, 16.195], [-5.338, -7.723, 16.138], [-1.978, -5.788, 16.018], [-5.129, -3.496, 16.212], [-6.078, -9.789, 15.214], [-4.174, -9.79, 16.914], [-7.378, -7.532, 17.258], [-4.306, -5.629, 17.01], [-7.442, -3.607, 16.802], [-4.307, -1.396, 17.114], [-5.446, -3.604, 18.702], [-2.241, -1.416, 18.738], [-8.618, -9.694, 18.607], [-6.185, -5.565, 15.427], [-2.069, -5.696, 18.566], [-4.335, -5.533, 19.442], [-7.668, -3.511, 19.344], [-4.467, -1.484, 19.436], [-4.397, -9.839, 19.393], [-7.551, -7.689, 19.539], [-6.716, -1.437, 20.338], [-6.641, -9.926, 20.277], [-3.329, -7.707, 20.215], [-6.617, -5.54, 20.305], [-3.428, -3.487, 20.366], [-6.321, -9.726, 17.633], [-5.559, -7.858, 21.032], [-4.495, -5.521, 21.932], [-7.612, -3.512, 21.719], [-4.433, -1.505, 21.791], [-4.468, -9.882, 21.82], [-7.815, -7.669, 21.989], [-3.62, -7.671, 22.64], [-6.751, -5.562, 22.78], [-3.317, -3.525, 22.759], [-6.723, -1.432, 22.668], [-6.741, -9.847, 22.58]]}}, {"contact_face": "(110)", "contact_strains_percent": [6.5, -6.7], "area_angstrom2": 67.7, "formula": "H41La21O65Zn60", "electron_barrier_eV": -0.38, "hole_barrier_eV": 2.88, "interface_energy_J_per_m2": -2.29, "rough_electron_barriers_at_the_semiconductors_upper_and_lower_faces_from_the_field_in_its_middle_eV": [-0.91, 0.15], "k_mesh": [4, 4, 1], "largest_force_eV_per_angstrom": 0.061, "relaxation_settled": true, "thickest_mixed_layer_angstrom": 3.1, "contact_atoms": 62, "contact_atoms_over_3.6_angstrom_from_the_semiconductors": 19, "structure_from_the_learned_potential": {"lattice_angstrom": [[6.478, 0.0, 0.0], [0.0, 10.451, 0.0], [-2.29, 2.057, 35.184]], "species": ["H", "H", "H", "H", "La", "H", "H", "H", "H", "La", "La", "O", "O", "O", "La", "O", "H", "H", "La", "O", "Zn", "La", "H", "Zn", "H", "Zn", "Zn", "O", "O", "O", "O", "Zn", "Zn", "O", "Zn", "O", "O", "Zn", "Zn", "O", "Zn", "Zn", "O", "O", "O", "Zn", "Zn", "O", "Zn", "O", "O", "O", "O", "Zn", "Zn", "Zn", "Zn", "Zn", "O", "Zn", "O", "Zn", "O", "Zn", "O", "Zn", "O", "Zn", "O", "Zn", "O", "Zn", "O", "Zn", "O", "Zn", "O", "Zn", "O", "Zn", "O", "Zn", "O", "Zn", "O", "Zn", "O", "Zn", "O", "Zn", "O", "Zn", "O", "Zn", "O", "Zn", "O", "Zn", "O", "Zn", "O", "Zn", "O", "Zn", "O", "Zn", "O", "Zn", "O", "Zn", "O", "Zn", "O", "Zn", "O", "Zn", "O", "Zn", "O", "Zn", "O", "Zn", "Zn", "Zn", "O", "O", "O", "Zn", "O", "Zn", "O", "Zn", "Zn", "O", "O", "O", "Zn", "Zn", "H", "La", "Zn", "La", "O", "La", "H", "H", "O", "O", "H", "H", "La", "La", "H", "La", "H", "H", "H", "O", "H", "H", "H", "H", "H", "H", "H", "H", "La", "La", "La", "H", "H", "H", "H", "H", "H", "La", "La", "La", "H", "H", "H", "H", "H", "H", "La", "La", "La"], "cartesian_positions_angstrom": [[4.125, 4.603, -17.369], [1.735, 7.58, -16.515], [5.39, 0.207, -15.162], [3.166, 1.06, -15.381], [3.098, 6.072, -15.134], [0.909, 5.346, -15.182], [3.149, 9.004, -14.813], [0.828, 1.738, -14.922], [5.217, 5.003, -15.076], [5.052, 2.636, -14.889], [0.788, 9.205, -14.933], [5.666, 7.43, -15.01], [2.915, 3.7, -14.81], [1.833, 7.346, -13.577], [6.413, 6.004, -13.217], [6.21, 3.592, -13.07], [5.834, 9.003, -12.928], [3.968, 2.112, -12.951], [1.773, 2.571, -12.729], [1.732, 0.118, -12.303], [6.189, 0.031, -12.299], [3.202, 8.661, -12.167], [1.827, 5.138, -11.995], [5.146, 2.2, -11.827], [4.403, 6.0, -11.865], [4.746, 5.24, -10.388], [1.627, 5.084, -10.356], [1.635, 3.044, -10.366], [1.713, 8.405, -10.34], [4.738, 8.475, -10.285], [4.852, 3.252, -10.244], [1.603, 10.398, -10.143], [4.92, 0.038, -10.156], [-0.021, 5.809, -9.521], [6.458, 7.818, -9.468], [3.254, 0.588, -9.324], [3.165, 5.764, -9.328], [3.233, 2.579, -9.296], [0.035, 2.601, -9.286], [0.059, 0.605, -9.206], [3.219, 7.726, -9.181], [6.465, 5.245, -7.542], [0.0, 8.399, -7.565], [0.009, 3.264, -7.475], [3.235, 3.198, -7.463], [3.245, 10.436, -7.403], [3.223, 5.17, -7.42], [3.23, 8.458, -7.417], [0.016, 10.369, -7.352], [4.859, 5.836, -6.575], [1.59, 5.833, -6.567], [4.87, 0.62, -6.525], [1.63, 0.62, -6.512], [4.877, 2.603, -6.52], [4.881, 7.814, -6.53], [1.606, 2.599, -6.509], [1.587, 7.808, -6.522], [4.856, -0.003, -4.638], [4.863, 8.468, -4.688], [4.862, 5.234, -4.666], [4.859, 3.254, -4.68], [1.622, -0.006, -4.63], [1.614, 8.467, -4.684], [1.614, 5.233, -4.662], [1.62, 3.255, -4.673], [3.239, 7.846, -3.74], [3.239, 5.866, -3.74], [3.239, 2.62, -3.74], [3.239, 0.64, -3.74], [6.478, 7.846, -3.74], [6.478, 5.866, -3.74], [6.478, 2.62, -3.74], [6.478, 0.64, -3.74], [6.478, 0.008, -1.87], [6.478, 8.479, -1.87], [6.478, 5.233, -1.87], [6.478, 3.253, -1.87], [3.239, 0.008, -1.87], [3.239, 8.479, -1.87], [3.239, 5.233, -1.87], [3.239, 3.253, -1.87], [4.858, 7.846, -0.935], [4.858, 5.866, -0.935], [4.858, 2.62, -0.935], [4.858, 0.64, -0.935], [1.619, 7.846, -0.935], [1.619, 5.866, -0.935], [1.619, 2.62, -0.935], [1.619, 0.64, -0.935], [1.619, 0.008, 0.935], [1.619, 8.479, 0.935], [1.619, 5.233, 0.935], [1.619, 3.253, 0.935], [4.858, 0.008, 0.935], [4.858, 8.479, 0.935], [4.858, 5.233, 0.935], [4.858, 3.253, 0.935], [6.478, 7.846, 1.87], [6.478, 5.866, 1.87], [6.478, 2.62, 1.87], [6.478, 0.64, 1.87], [3.239, 7.846, 1.87], [3.239, 5.866, 1.87], [3.239, 2.62, 1.87], [3.239, 0.64, 1.87], [3.239, 0.008, 3.74], [3.239, 8.479, 3.74], [3.239, 5.233, 3.74], [3.239, 3.253, 3.74], [6.478, 0.008, 3.74], [6.478, 8.479, 3.74], [6.478, 5.233, 3.74], [6.478, 3.253, 3.74], [1.635, 7.838, 4.636], [1.607, 5.862, 4.701], [1.615, 2.577, 4.62], [1.618, 0.591, 4.714], [4.844, 7.877, 4.681], [4.863, 5.899, 4.707], [4.864, 2.619, 4.588], [4.86, 0.632, 4.661], [4.801, 5.154, 6.506], [1.586, 5.112, 6.506], [4.808, 0.135, 6.484], [1.603, 3.144, 6.5], [1.657, 8.435, 6.592], [4.928, 3.173, 6.471], [1.636, -0.012, 6.563], [4.842, 8.538, 6.777], [0.027, 7.584, 7.08], [3.188, 5.782, 7.44], [3.135, 7.744, 7.749], [3.32, 2.715, 7.482], [-0.043, 5.736, 7.551], [6.51, 0.588, 7.647], [3.223, 0.651, 7.585], [6.468, 2.647, 7.539], [3.103, 4.499, 9.086], [0.152, 3.093, 9.116], [5.264, 9.676, 9.241], [3.139, 7.499, 10.176], [1.954, 1.283, 9.696], [-0.072, 7.751, 10.055], [-0.333, 5.512, 9.956], [1.869, 5.085, 10.138], [3.877, 5.723, 10.194], [3.989, 0.747, 10.299], [0.276, 0.223, 10.92], [-1.289, 3.778, 11.851], [2.549, 2.38, 11.974], [4.929, 1.253, 12.219], [0.732, 8.644, 12.094], [5.07, 6.173, 12.325], [2.979, 4.9, 12.194], [4.916, 9.256, 12.012], [2.675, -0.223, 12.57], [0.712, 5.364, 12.15], [2.671, 7.31, 12.083], [4.019, 2.995, 14.129], [-0.132, -0.024, 13.775], [1.754, 3.976, 14.196], [3.966, 0.329, 14.284], [6.196, 7.446, 14.142], [6.226, 2.384, 14.163], [1.833, 9.236, 14.39], [3.861, 5.808, 14.271], [1.843, 1.329, 14.181], [3.917, 8.272, 13.861], [5.997, 4.775, 14.04], [5.068, 3.876, 16.282], [0.781, 0.421, 16.235], [2.931, 7.372, 15.942], [2.796, 2.243, 16.238], [4.973, 9.209, 16.093], [0.585, 5.726, 16.031], [5.05, 1.395, 16.068], [0.71, 8.209, 16.22], [2.843, 4.909, 16.206], [1.888, 3.811, 18.036], [3.95, 0.51, 18.0], [6.078, 7.246, 18.057], [5.978, 2.157, 18.147], [1.758, 9.252, 18.052], [3.997, 5.614, 18.213], [1.743, 1.365, 18.372], [3.922, 8.247, 18.238], [6.215, 4.748, 18.453]]}, "structure_relaxed_in_r2scan": {"lattice_angstrom": [[6.478, 0.0, 0.0], [0.0, 10.451, 0.0], [-2.277, 2.084, 35.179]], "species": ["H", "H", "H", "H", "La", "H", "H", "H", "H", "La", "La", "O", "O", "O", "La", "O", "H", "H", "La", "O", "Zn", "La", "H", "Zn", "H", "Zn", "Zn", "O", "O", "O", "O", "Zn", "Zn", "O", "Zn", "O", "O", "Zn", "Zn", "O", "Zn", "Zn", "O", "O", "O", "Zn", "Zn", "O", "Zn", "O", "O", "O", "O", "Zn", "Zn", "Zn", "Zn", "Zn", "O", "Zn", "O", "Zn", "O", "Zn", "O", "Zn", "O", "Zn", "O", "Zn", "O", "Zn", "O", "Zn", "O", "Zn", "O", "Zn", "O", "Zn", "O", "Zn", "O", "Zn", "O", "Zn", "O", "Zn", "O", "Zn", "O", "Zn", "O", "Zn", "O", "Zn", "O", "Zn", "O", "Zn", "O", "Zn", "O", "Zn", "O", "Zn", "O", "Zn", "O", "Zn", "O", "Zn", "O", "Zn", "O", "Zn", "O", "Zn", "O", "Zn", "O", "Zn", "Zn", "Zn", "O", "O", "O", "Zn", "O", "Zn", "O", "Zn", "Zn", "O", "O", "O", "Zn", "Zn", "H", "La", "Zn", "La", "O", "La", "H", "H", "O", "O", "H", "H", "La", "La", "H", "La", "H", "H", "H", "O", "H", "H", "H", "H", "H", "H", "H", "H", "La", "La", "La", "H", "H", "H", "H", "H", "H", "La", "La", "La", "H", "H", "H", "H", "H", "H", "La", "La", "La"], "cartesian_positions_angstrom": [[4.087, 4.619, -17.318], [1.712, 7.65, -16.546], [5.42, 0.262, -15.295], [3.164, 1.074, -15.362], [3.07, 6.046, -15.155], [0.879, 5.385, -15.171], [3.119, 9.085, -14.794], [0.816, 1.688, -14.888], [5.194, 5.003, -15.065], [5.046, 2.639, -14.914], [0.738, 9.25, -14.952], [5.622, 7.455, -14.972], [2.862, 3.706, -14.784], [1.835, 7.354, -13.573], [6.383, 6.048, -13.225], [6.188, 3.647, -13.041], [5.831, 9.057, -12.895], [3.962, 2.145, -12.914], [1.75, 2.591, -12.768], [1.751, 0.12, -12.271], [6.188, 0.097, -12.334], [3.189, 8.693, -12.236], [1.817, 5.166, -11.996], [5.172, 2.245, -11.853], [4.382, 5.969, -11.853], [4.737, 5.238, -10.376], [1.633, 5.075, -10.364], [1.639, 3.056, -10.349], [1.712, 8.414, -10.337], [4.749, 8.484, -10.288], [4.865, 3.261, -10.23], [1.62, 10.412, -10.177], [4.956, 0.026, -10.155], [-0.02, 5.812, -9.529], [6.468, 7.823, -9.5], [3.275, 0.591, -9.331], [3.156, 5.769, -9.319], [3.242, 2.58, -9.312], [0.038, 2.603, -9.299], [0.085, 0.615, -9.201], [3.227, 7.741, -9.217], [6.466, 5.25, -7.569], [-0.0, 8.395, -7.566], [0.011, 3.268, -7.471], [3.239, 3.198, -7.459], [3.251, 10.434, -7.429], [3.221, 5.17, -7.436], [3.232, 8.456, -7.422], [0.026, 10.367, -7.368], [4.862, 5.835, -6.577], [1.588, 5.835, -6.565], [4.876, 0.618, -6.527], [1.64, 0.619, -6.507], [4.88, 2.602, -6.532], [4.879, 7.814, -6.543], [1.608, 2.598, -6.519], [1.592, 7.809, -6.536], [4.856, -0.003, -4.65], [4.863, 8.467, -4.686], [4.863, 5.233, -4.679], [4.859, 3.251, -4.676], [1.623, -0.008, -4.64], [1.614, 8.464, -4.681], [1.614, 5.232, -4.674], [1.62, 3.253, -4.668], [3.239, 7.846, -3.74], [3.239, 5.866, -3.74], [3.239, 2.62, -3.74], [3.239, 0.64, -3.74], [6.478, 7.846, -3.74], [6.478, 5.866, -3.74], [6.478, 2.62, -3.74], [6.478, 0.64, -3.74], [6.478, 0.008, -1.87], [6.478, 8.479, -1.87], [6.478, 5.233, -1.87], [6.478, 3.253, -1.87], [3.239, 0.008, -1.87], [3.239, 8.479, -1.87], [3.239, 5.233, -1.87], [3.239, 3.253, -1.87], [4.858, 7.846, -0.935], [4.858, 5.866, -0.935], [4.858, 2.62, -0.935], [4.858, 0.64, -0.935], [1.619, 7.846, -0.935], [1.619, 5.866, -0.935], [1.619, 2.62, -0.935], [1.619, 0.64, -0.935], [1.619, 0.008, 0.935], [1.619, 8.479, 0.935], [1.619, 5.233, 0.935], [1.619, 3.253, 0.935], [4.858, 0.008, 0.935], [4.858, 8.479, 0.935], [4.858, 5.233, 0.935], [4.858, 3.253, 0.935], [6.478, 7.846, 1.87], [6.478, 5.866, 1.87], [6.478, 2.62, 1.87], [6.478, 0.64, 1.87], [3.239, 7.846, 1.87], [3.239, 5.866, 1.87], [3.239, 2.62, 1.87], [3.239, 0.64, 1.87], [3.239, 0.008, 3.74], [3.239, 8.479, 3.74], [3.239, 5.233, 3.74], [3.239, 3.253, 3.74], [6.478, 0.008, 3.74], [6.478, 8.479, 3.74], [6.478, 5.233, 3.74], [6.478, 3.253, 3.74], [1.636, 7.839, 4.652], [1.607, 5.86, 4.698], [1.614, 2.581, 4.641], [1.619, 0.597, 4.715], [4.843, 7.876, 4.696], [4.862, 5.898, 4.707], [4.864, 2.617, 4.598], [4.859, 0.634, 4.667], [4.81, 5.154, 6.516], [1.576, 5.107, 6.507], [4.816, 0.115, 6.489], [1.608, 3.136, 6.529], [1.66, 8.444, 6.598], [4.945, 3.173, 6.478], [1.642, -0.005, 6.575], [4.859, 8.535, 6.776], [0.046, 7.585, 7.136], [3.183, 5.764, 7.438], [3.163, 7.732, 7.705], [3.342, 2.704, 7.478], [-0.043, 5.728, 7.557], [6.51, 0.571, 7.647], [3.231, 0.671, 7.593], [6.469, 2.625, 7.554], [3.052, 4.529, 9.058], [0.142, 3.046, 9.142], [5.282, 9.702, 9.282], [3.139, 7.469, 10.139], [1.964, 1.268, 9.754], [-0.053, 7.748, 10.01], [-0.365, 5.502, 9.974], [1.842, 5.024, 10.125], [3.825, 5.72, 10.165], [4.003, 0.759, 10.33], [0.285, 0.22, 10.924], [-1.271, 3.797, 11.888], [2.515, 2.4, 11.988], [4.95, 1.277, 12.252], [0.722, 8.586, 12.136], [5.068, 6.17, 12.304], [2.943, 4.916, 12.247], [4.899, 9.251, 11.995], [2.626, -0.24, 12.576], [0.699, 5.513, 12.133], [2.686, 7.338, 12.004], [3.938, 2.997, 14.16], [-0.152, -0.083, 13.801], [1.76, 3.924, 14.166], [3.979, 0.369, 14.29], [6.161, 7.415, 14.156], [6.217, 2.401, 14.157], [1.818, 9.205, 14.386], [3.858, 5.819, 14.262], [1.845, 1.379, 14.233], [3.881, 8.264, 13.882], [6.057, 4.837, 14.101], [5.086, 3.894, 16.278], [0.814, 0.419, 16.218], [2.976, 7.405, 15.978], [2.812, 2.254, 16.271], [4.957, 9.224, 16.102], [0.584, 5.735, 16.066], [5.064, 1.402, 16.11], [0.712, 8.175, 16.199], [2.847, 4.866, 16.195], [1.907, 3.847, 18.059], [3.93, 0.484, 17.989], [6.068, 7.266, 18.069], [5.929, 2.168, 18.198], [1.732, 9.263, 18.042], [3.983, 5.654, 18.194], [1.734, 1.404, 18.351], [3.909, 8.284, 18.228], [6.197, 4.735, 18.418]]}}], "notes_on_the_results": {"notes": ["in cells 1 and 2 one or more of the contact's atoms have at least four O neighbours, as in their oxide, which the mixed layer's thickness can miss; the barrier is that of this reacted interface", "in cell 1 the two interfaces together hold much more O than the semiconductor's formula gives, as the search could add and remove atoms; a real contact with less O to draw on could have another barrier", "at electron barriers under 0.37 eV the Fermi level is inside r²SCAN's own conduction band, whose electrons may hold the barrier up", "in all of its cells the two crystals have mixed, so the interface isn't abrupt: the barrier there is that of the mixed layer found, and not of the contact's own crystal and face, and the interface energy includes the heat of that reaction, as far as this thin cell and short search let it go", "the search could add or remove atoms at the chemical potentials given, as if from a reservoir, and the interface energy includes what that gained; had the two crystals been their only source, with pure elements left over, the same cells would give −1.23 J/m², or less if those elements reacted in turn"]}, "run_times": ["structure search with the learned potential PET-MAD, 2 runs (187 to 200 atoms): 699 to 1,613 s each on 16 vCPUs (AMD EPYC, Intel Xeon).", "r²SCAN relaxation in our DFT code, 2 runs (187 to 200 atoms): 204 to 515 s each on 16 vCPUs (AMD EPYC, Intel Xeon).", "r²SCAN single point in our DFT code (200 atoms): 1,159 s on 16 vCPUs (AMD EPYC).", "r²SCAN single point in our DFT code (187 atoms): 179 s on 16 vCPUs (AMD EPYC)."]}